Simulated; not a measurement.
{"material": "A free film of tetragonal (P4₂/nmc) ZrO2 with (101) faces, 2 layers of cations thick, at its crystal's own lattice, bare", "series": ["A free film of tetragonal (P4₂/nmc) ZrO2 with (101) faces, at its crystal's own lattice, bare. What changes is the thickness.", "A free film of a compound in the phase tetragonal (P4₂/nmc) with (101) faces, 2 layers of cations thick, at its crystal's own lattice, bare. What changes is the compound.", "A free film of ZrO2 with faces that come from the fluorite cube's {111}, 2 layers of cations thick, at its crystal's own lattice, bare. What changes is the phase and its face.", "A free film of tetragonal (P4₂/nmc) ZrO2 with (101) faces, 2 layers of cations thick, bare. What changes is the strain.", "A free film of tetragonal (P4₂/nmc) ZrO2 with (101) faces, 2 layers of cations thick, at its crystal's own lattice, with both faces ended alike. What changes is the ending."], "method": "Plane-wave PAW DFT in VASP 6.6.1, with static nuclei and a 600 eV cutoff, on a neutral periodic film of Zr8O16 with 14 Å of vacuum and a dipole correction. It was cut from the crystal's r²SCAN+rVV10 structure (indexed on a cell of 3.595, 3.595 and 5.204 Å at 90.0°, 90.0° and 90.0°), with a face of 7.189 × 7.275 Å at 60.4°. Energies are on a 1×2 k-mesh that is shifted off Γ. Levels are on a 2×2 one with Γ, which can miss a band's edge, and so are HSE06's energies, as differences from r²SCAN+rVV10's. One-shot HSE06 is HSE06's energy and levels on r²SCAN+rVV10's orbitals, without self-consistency. There is no vibrational energy, substrate or electrode. The learned potential PET-MAD, with an electrostatic term of ours, relaxed 260 arrangements of a face on 1 cut between the layers of cations, with the inside held, and then 10 whole films. It also relaxed 4 starts made from the forms that like films take at another thickness or strain, in a smaller cell or in a like compound. With steps from PET-MAD, r²SCAN+rVV10 relaxed 1 structure. No larger cell was searched, and no other phase unless this film or a like one fell into it. Every atom was free, with no symmetry. The other functionals' values are single points on that structure and on its crystal's. By our own marks, a film keeps its phase if at most a twentieth of its middle layers' bonds break, as few are new, and as vectors they lie within 0.3 Å of the crystal's on average, and keep 40% of the differences between their lengths. A bond that moves by over 1.2 Å counts as broken.", "known_errors": ["r²SCAN+rVV10's bare surface energies, as means over Wulff shapes, against 17 measured on oxides, nearly all by calorimetry on powders: 28% off on average (our mark is 25%), and 7 are too large in size; the changes between them are 79% off (mark 50%), and 37 of 49 go the right way. This missed our marks. The measurements disagree too: monoclinic ZrO2 has 3.45 J/m² by its heat of solution (Radha et al., 2009), and 1.93 by that of adsorbing water (Drazin and Castro, 2015).", "r²SCAN+rVV10's shifts of the outer atoms, against 18 from diffraction on TiO2, Al2O3, MgO and ZnO: 64% off on average (our mark is 40%), and 12 are too large in size; 16 of 18 have the right sign. This missed our marks.", "The crystals' ionisation energies in HSE06, one-shot or self-consistent, against 9 from photoemission on oxides and GaN: 7% off on average (our mark is 10%), and 3 are too large in size; the changes between them are 71% off (mark 50%), and 24 of 27 go the right way. This missed our marks.", "A search with twice the effort, from another seed, found a lower form, by over 0.02 J/m², in 0 of 40 bare films that keep their phase. The largest gain was 0.00 J/m², or 0% of their mean surface energy.", "The records give the forms so found, but a film with no such start may have missed as much.", "In PBEsol, Quantum ESPRESSO's energies for each area differ from VASP's by 1.1% on average, in 82 of our bare films.", "On average over the 319 of our bare ZrO2 films that had both, one-shot HSE06 differs from self-consistent HSE06 by 0.2% in the energy for each area, +0.05 eV (+0.6%) in the ionisation energy and +0.12 eV (+2.4%) in the gap."], "thickness_at_the_crystal's_density_nm": 0.59, "r²SCAN+rVV10_phase": "Of the 32 bonds that its middle has as cut, it has broken 0, and it has made 0 new. As vectors they lie 0.13 Å from the crystal's, and have 63% of the differences between their lengths. The coordination there is 6.3. So it keeps its phase.", "energies": {"about": "The film's energy over that of its crystal, for the area of its two faces, so it's their mean.", "surface_energy_J_per_m2": {"r²SCAN+rVV10": 1.393, "r²SCAN": 1.182, "PBEsol": 1.139, "LDA": 1.363, "one-shot HSE06": 1.107, "HSE06": 1.105, "spread_as_percent_of_the_main_value": 21}, "the_compound's_usual_phase": "monoclinic (P2₁/c)", "the_film's_energy_over_that_phase's_crystal_meV_per_cation": {"r²SCAN+rVV10": 1049.6, "r²SCAN": 918.2, "PBEsol": 887.1, "LDA": 1021.7, "one-shot HSE06": 882.1, "HSE06": 879.7}, "its_own_crystal's_part_of_that_meV_per_cation": {"r²SCAN+rVV10": 60.9, "r²SCAN": 79.8, "PBEsol": 78.7, "LDA": 54.7, "one-shot HSE06": 96.6, "HSE06": 95.3}}, "r²SCAN+rVV10_stress": {"about": "The film's stress beyond its crystal's, as the mean of its two faces. It's positive where a face would shrink, and x is along the cell's first axis.", "surface_stress_N_per_m": {"xx": 5.52, "yy": 4.78, "xy": -0.01}}, "levels_eV": {"the_top's_vacuum_over_the_bottom's": {"r²SCAN+rVV10": 0.0, "r²SCAN": 0.0, "PBEsol": 0.0, "LDA": 0.0, "HSE06": 0.0}, "about_the_edges": "Against the vacuum beside each face. The film's own edges are its last filled and first empty levels, wherever in the film they lie. The crystal's edges are those of the bulk, placed by the mean potential at the middle layers' cations, so they leave out surface states and confinement.", "the_film's_own_edges": {"r²SCAN+rVV10": {"top": {"ionisation_energy": 7.15, "electron_affinity": 2.8}, "bottom": {"ionisation_energy": 7.15, "electron_affinity": 2.8}, "gap": 4.34}, "one-shot HSE06": {"top": {"ionisation_energy": 7.88, "electron_affinity": 2.31}, "bottom": {"ionisation_energy": 7.88, "electron_affinity": 2.31}, "gap": 5.58}, "HSE06": {"top": {"ionisation_energy": 7.82, "electron_affinity": 2.37}, "bottom": {"ionisation_energy": 7.83, "electron_affinity": 2.37}, "gap": 5.46}}, "the_crystal's_edges": {"r²SCAN+rVV10": {"top": {"ionisation_energy": 7.61, "electron_affinity": 3.02}, "bottom": {"ionisation_energy": 7.61, "electron_affinity": 3.02}, "gap": 4.59}, "one-shot HSE06": {"top": {"ionisation_energy": 8.33, "electron_affinity": 2.54}, "bottom": {"ionisation_energy": 8.33, "electron_affinity": 2.54}, "gap": 5.79}, "HSE06": {"top": {"ionisation_energy": 8.31, "electron_affinity": 2.61}, "bottom": {"ionisation_energy": 8.31, "electron_affinity": 2.61}, "gap": 5.7}}}, "r²SCAN+rVV10_structure": {"about": "Coordinations are Hoppe's effective ones, with their weighted bond lengths. An anion's charge is Bader's, with its hydrogens'. A face's anions are those down to 1.2 Å under its outer layer of cations.", "space_group_within_0.05_A": "P2_1/m", "its_cut_leaves_two_like_faces": true, "the_crystal": {"coordination": 6.7, "bond_A": 2.156, "bader_charge_e": 2.69, "anions": ["8 O on 4 cations at 2.23 Å, -1.34 e"]}, "layers_of_cations_from_the_top": {"coordination": [6.3, 6.3], "bond_A": [2.168, 2.168], "bader_charge_e": [2.67, 2.67]}, "spacings_between_them_A": [2.85], "their_changes_from_the_crystal's_percent": [-3.6], "each_face's_anions_and_any_foreign_ones_inside": {"top": ["4 O on 3 cations at 2.23 Å, -1.35 e", "4 O on 4 cations at 2.20 Å, -1.32 e"], "bottom": ["4 O on 3 cations at 2.23 Å, -1.35 e", "4 O on 4 cations at 2.20 Å, -1.32 e"]}, "cell_A": [[7.189, 0.0, 0.0], [3.595, 6.325, 0.0], [0.0, 0.0, 18.5]], "fractional_positions": {"O": "0.4596 0.5809 0.6223; 0.9597 0.5809 0.6223; 0.4802 0.0388 0.6157; 0.9802 0.0389 0.6157; 0.1237 0.2515 0.5416; 0.6236 0.2516 0.5416; 0.6458 0.7084 0.5311; 0.1458 0.7085 0.5310; 0.7914 0.9171 0.4689; 0.2914 0.9171 0.4689; 0.8124 0.3739 0.4584; 0.3124 0.3740 0.4584; 0.4563 0.5867 0.3843; 0.9562 0.5868 0.3843; 0.4777 0.0447 0.3777; 0.9778 0.0446 0.3777", "Zr": "0.3049 0.8896 0.5809; 0.8049 0.8896 0.5809; 0.2954 0.4076 0.5731; 0.7955 0.4074 0.5731; 0.1402 0.2180 0.4269; 0.6401 0.2181 0.4269; 0.6318 0.7360 0.4191; 0.1318 0.7360 0.4191"}}, "run_times": ["a crystal's r²SCAN+rVV10 relaxation in VASP, with steps from PET-MAD, 10 runs (12 to 24 atoms): 274 to 1,537 s each on 16 vCPUs (AMD EPYC, Intel Xeon).", "a search of the faces with the learned potential PET-MAD, 2 runs (24 atoms): 105 to 206 s each on 16 vCPUs (AMD EPYC).", "a film's r²SCAN+rVV10 relaxation in VASP, with steps from PET-MAD (24 atoms): 398 s on 8 vCPUs (AMD EPYC).", "relaxations with the learned potential PET-MAD, 2 runs (24 atoms): 42 to 44 s each on 8 vCPUs (AMD EPYC, Intel Xeon).", "a film's single points in VASP, in r²SCAN+rVV10, r²SCAN, PBEsol and the LDA, with Bader's charges by critic2 (24 atoms): 411 s on 8 vCPUs (Intel Xeon).", "a film's one-shot HSE06 single point in VASP, after one in r²SCAN+rVV10 (24 atoms): 393 s on 16 vCPUs (AMD EPYC).", "a film's HSE06 single point in VASP, after one in r²SCAN+rVV10 (24 atoms): 1,513 s on 16 vCPUs (AMD EPYC).", "a crystal's single points in VASP, in r²SCAN+rVV10, r²SCAN, PBEsol and the LDA, with Bader's charges by critic2 (12 atoms): 263 s on 8 vCPUs (AMD EPYC).", "a crystal's one-shot HSE06 single point in VASP, after one in r²SCAN+rVV10, 3 runs (12 atoms): 183 to 312 s each on 8 vCPUs (AMD EPYC).", "a crystal's HSE06 single point in VASP, after one in r²SCAN+rVV10, 3 runs (12 atoms): 952 to 1,488 s each on 32 vCPUs (AMD EPYC).", "a crystal's single points in VASP, in r²SCAN+rVV10, r²SCAN, PBEsol and the LDA, with Bader's charges by critic2, 2 runs (12 atoms): 155 to 179 s each on 16 vCPUs (AMD EPYC).", "a crystal's r²SCAN+rVV10 relaxation in VASP, with steps from PET-MAD, 2 runs (12 atoms): 330 to 446 s each on 8 vCPUs (Intel Xeon)."]}